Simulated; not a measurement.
{"formula": "Ag5Ga2Al2", "space_group": "C2/m", "property": "electric field gradients and quadrupole couplings", "method": {"name": "r²SCAN", "program": "dft", "known_error": "In our tests on 74 crystals, 83 quadrupole couplings of various elements lay typically 10% from the measured ones, and within 25% four times in five, though small ones can be far off."}, "notes": ["The gradients are for atoms at rest. Vzz is the tensor's principal value of largest size. A coupling is the size of eQVzz/h, for the isotope's tabulated quadrupole moment Q (Stone, IAEA, INDC(NDS)-0833, 2021). A site's number counts its element's sites in the structure's order."], "caution": "Some of these results are doubtful; see the notes after them.", "structure": {"cell": {"a": 14.082, "b": 2.946, "c": 7.581, "beta": 103.48}, "sites": [["Ag", "2a", 0, 0, 0], ["Ag", "4i", 0.1485, 0, 0.535], ["Ag", "4i", 0.3382, 0, 0.7838], ["Ga", "4i", 0.1722, 0, 0.9009], ["Al", "4i", 0.4882, 0, 0.3151]], "relaxed_in": "r²SCAN", "starting_structure": "a calculated one from the Alexandria database"}, "values": {"sites": {"Ag1": {"Vzz_1e21_V_per_m2": -1.62, "asymmetry": 0.34}, "Ag2": {"Vzz_1e21_V_per_m2": 1.76, "asymmetry": 0.34}, "Ag3": {"Vzz_1e21_V_per_m2": -1.57, "asymmetry": 0.67}, "Ga": {"Vzz_1e21_V_per_m2": 4.36, "asymmetry": 0.83, "isotope": "69Ga", "quadrupole_coupling_size_MHz": 18.0, "highest_NQR_line_MHz": 10.0}, "Al": {"Vzz_1e21_V_per_m2": -1.07, "asymmetry": 0.92, "Vzz_axis": "at 30° to its shortest bond (to Ag)", "isotope": "27Al", "quadrupole_coupling_size_MHz": 3.78, "highest_NQR_line_MHz": 1.01}}}, "ground_state": {"method": "r²SCAN", "program": "dft", "energy_above_hull_meV_per_atom": 89, "magnetic_order": "none"}, "notes_on_the_results": {"notes": ["By Löwdin's projections, Al's p orbital along the axis of Vzz holds 0.92 electrons, and the two across it 0.76 each on average. These counts move charge from anions to cations, so they compare only between sites with like neighbours, and to about 0.03 electron. In our tests an imbalance of under 0.2 electron followed the gradient poorly.", "At Ag1, Ag2, Ag3 and Ga, a coarser mesh of k-points may change the gradient by up to a quarter, or by 0.04 × 10²¹ V/m² where it is small.", "Where the asymmetry is near 1, Vzz's sign and axis say little."]}, "run_times": {"this_property": ["r²SCAN single point with electric field gradients, 2 runs (9 atoms): 19 s (1,344 k-points) and 29 s (2,700 k-points) on 16 vCPUs (AMD EPYC).", "r²SCAN single point (9 atoms, 648 k-points): 15 s on 16 vCPUs (AMD EPYC).", "Together these used 17 vCPU-minutes."]}}